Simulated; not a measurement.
{"formula": "PdPt4Au2", "space_group": "Cmmm", "property": "optical response and colour of a metal", "method": {"name": "r²SCAN", "program": "dft", "known_error": "In our tests on 21 metals, its reflectance near 633 nm missed the measured one by 4 percentage points in the median, but by 19 to 28 in copper, TiN and AuAl₂, and in an earlier test by 38 in VN."}, "notes": ["The spectrum is that of independent particles, without local fields or spin–orbit coupling. The free electrons' damping isn't calculated, but taken as 0.1 eV. The transitions between bands are smeared by 0.1 eV, and their lifetimes, which would smooth peaks and dips, are left out.", "A reflectance is a flat surface's at normal incidence, and the colour is that of its mirror reflection in daylight. They and ε are means over polarisations. The film is free-standing and has that mean ε, and the sunlight is AM1.5G. The sphere is far smaller than the wavelength, and a value for a range is a mean over photon energy.", "r²SCAN puts the filled d bands of Au too high, so any transitions from them begin too low, in a true metal by some tenths of an eV.", "The lowest plasmon is taken as the first energy at which ε₁ rises through zero with an ε₂ under 2, or under 5 if that zero is sharp."], "values": {"unscreened_plasma_energy_of_free_electrons_eV": 5.69, "least_unscreened_plasma_energy_over_polarisations_eV": 4.37, "polarisation_of_plasmon_and_onset": "along a", "lowest_plasmon_eV": null, "interband_onset_eV": null, "reflectance_percent": {"450 nm": 65, "550 nm": 69, "633 nm": 73, "650 nm": 73}, "permittivity_at_633_nm": {"ε1": -17, "ε2": 20}, "interband_ε2": {"0.5 eV": 134, "0.75 eV": 85, "1 eV": 55, "1.25 eV": 36, "1.5 eV": 29, "2 eV": 19, "3 eV": 11, "5 eV": 4.8}, "plasmonic_quality_−ε1/ε2_at_633_nm": 0.85, "colour_CIELAB": {"L*": 87, "a*": 0, "b*": 4, "C*": 4}, "sunlight_absorbed_by_an_opaque_piece_percent": 25, "daylight_through_a_10_nm_film_percent": 21, "width_of_hyperbolic_range_eV": 0.0, "absorption_of_a_small_sphere_in_water_um2_per_um3": {"400 to 700 nm": 15, "700 to 1350 nm": 2.6}, "mean_interband_ε2_from_800_to_2500_nm": 62}, "structure": {"cell": {"a": 2.794, "b": 28.907, "c": 2.781}, "sites": [["Pd", "2a", 0, 0, 0], ["Pt", "4i", 0, 0.1347, 0], ["Pt", "4j", 0, 0.4331, 0.5], ["Au", "4j", 0, 0.2922, 0.5]], "relaxed_in": "r²SCAN", "starting_structure": "a calculated one from the Alexandria database"}, "ground_state": {"method": "r²SCAN", "program": "dft", "energy_above_hull_meV_per_atom": 67, "magnetic_order": "none"}, "notes_on_the_results": {"notes": ["The free electrons' plasma energy is 5.69 eV (6.3 along a, 4.4 along b and 6.2 along c). The plasmon is given for light polarised along a, where the crystal conducts best. That polarisation's ε₁ first rises through zero at 5.84 eV, but with an ε₂ of 4.4 that is too damped to count as a plasmon. With such a loss a zero counts only if its width is under a fifth of its energy, and this one's width is 5.47 eV. That polarisation has no plasmon up to 24 eV.", "For light polarised along a, the ε₂ of the transitions between bands is already over 1 at 0.3 eV, the lowest energy that is looked at, so no onset is given.", "At 633 nm, depending on the polarisation, it reflects 75% along a, 70% along b and 73% along c, a contrast of 6 points by the unrounded values.", "The absorption of a small sphere of it in water has no strong, clear peak between 0.5 and 5 eV, but rises to 98 μm² per μm³ by 5 eV. The sphere's plasmon needs ε₁ near −3.5 and a small ε₂.", "From 6.52 eV to 7.42 eV, ε₁ is negative for one polarisation and positive for another, and that is the widest of several such stretches. But to count as hyperbolic it has to be larger in size than ε₂ in both, and no such range is 0.05 eV wide. Within that stretch it comes nearest at 7.25 eV, where ε is 0.11 + 4.2i along a, 0.20 + 4.0i along b and −0.21 + 4.1i along c."]}, "run_times": {"this_property": ["r²SCAN single point with independent-particle optics (7 atoms, 484 k-points, 127 bands, k·p interpolation between the k-points): 3.2 min on 4 vCPUs (AMD EPYC)."]}}